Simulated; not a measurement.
{"formula": "PbWO4", "space_group": "I4_1/a", "property": "the electronic and static permittivities, Born charges and optical vibrations at Γ", "method": {"name": "the dielectric response, starting from the crystal as relaxed in B3LYP", "program": "our DFT code", "run_in": "B3LYP", "by_quantity": ["birefringence: B3LYP, of the electrons alone, at long wavelengths; in size", "refractive index: B3LYP, of the electrons alone, at long wavelengths"], "in_general": "Perturbation theory gives the electronic permittivity and, except in most magnets, the Born charges. Where it can't take the ground state's functional, another stands in. Harmonic vibrations give the ions' part. Against measurements, r²SCAN's electronic permittivity was typically 5% off (HSE06's 2%), at worst 31% high or 66% low, and the top frequency 3%. Across 120 crystals, r²SCAN's static permittivity was typically 4% off below 20, and 21% above. Our DFT code gives the electrons' response and force constants. A repeat uses VASP. Our own scripts take slopes where runs give only forces or Berry phases, impose symmetry and sum rules, find the modes, and apply Gonze and Lee's formulas.", "caveats": ["Our DFT code calculated the response to a field and the vibrations at Γ by perturbation theory in B3LYP, for the relaxed crystal. The force constants come from a coarser k-mesh than usual, and are corrected by the change that r²SCAN shows between the two. The field's k-mesh was a little too coarse. So the response is corrected by two thirds of the change that r²SCAN shows from that mesh to a converged one, since HSE06's electronic permittivity changed by about that share in our tests."]}, "values": {"electronic_permittivity": 4.16, "static_permittivity": 37.7, "refractive_index": 2.04, "birefringence": 0.051, "lowest_optical_vibration_at_Γ_in_cm⁻¹": 41, "highest_vibration_at_Γ_without_the_longitudinal_shift_in_cm⁻¹": 923, "highest_vibration_at_Γ_with_the_longitudinal_shift_in_cm⁻¹": 923}, "structure": {"origin_choice": 2, "cell": {"a": 5.559, "c": 12.289}, "sites": [["Pb", "4a", 0, 0.25, 0.125], ["W", "4b", 0, 0.25, 0.625], ["O", "16f", 0.1351, 0.0181, 0.7055]], "relaxed_in": "B3LYP", "starting_structure": "a measured one from the Crystallography Open Database"}, "notes_on_the_results": {"notes": ["Our DFT code calculated the response to a field and the vibrations at Γ by perturbation theory in B3LYP, for the relaxed crystal. The force constants come from a coarser k-mesh than usual, and are corrected by the change that r²SCAN shows between the two. The field's k-mesh was a little too coarse. So the response is corrected by two thirds of the change that r²SCAN shows from that mesh to a converged one, since HSE06's electronic permittivity changed by about that share in our tests. Uncorrected, its mean is 4.12.", "Electronic permittivity ε∞, with the ions held: 4.23 in the plane of a and b and 4.03 along c, with a mean of 4.16. Well below the gap and above the vibrations, the mean gives a refractive index of 2.040, and the birefringence is 0.051, with the lower index for a field along c.", "Born charges in e, as means over directions: Pb +3.75, W +4.77, O −2.13 (principal values −3.96, −1.52 and −0.90).", "Static permittivity, with the ions free and the cell held: 32.0 in the plane of a and b and 49.3 along c, with a mean of 37.7. Of the 33.6 that the ions add to the mean, 16.7 comes from the vibration at 58 cm⁻¹ (kinetic energy 46% Pb, 30% W and 24% O) and 14.2 from that at 41 cm⁻¹ (54% Pb, 34% W and 11% O). The polar vibrations' mean frequency, weighted by what each adds and taken over inverse squares, is 50 cm⁻¹.", "Optical vibrations at Γ, without the longitudinal shift, run from 41 to 923 cm⁻¹, and number 33. The lowest one's kinetic energy is 54% Pb, 34% W and 11% O, and the highest one's 100% O. With the field that a long polar wave brings, the polar vibrations reach 884 cm⁻¹ at most, so the highest frequency is still the 923 of one that isn't polar."]}, "run_times": {"this_calculation": ["Our DFT code, B3LYP DFPT Γ-point phonons with their ground state (12 atoms, 3×3×3 k-mesh): 4.0 min on 16 vCPUs (AMD EPYC).", "Our DFT code, r²SCAN DFPT Γ-point phonons with their ground state, 2 runs (12 atoms): 1.9 min (3×3×3 k-mesh) and 4.1 min (4×4×4 k-mesh) on 16 vCPUs (Intel Xeon).", "Our DFT code, B3LYP single point (12 atoms, 16 k-points): 13 s on 16 vCPUs (Intel Xeon).", "Our DFT code, B3LYP DFPT permittivity and Born charges with their ground state (12 atoms, 16 k-points): 95 s on 16 vCPUs (Intel Xeon).", "Our DFT code, r²SCAN DFPT permittivity and Born charges with their ground state (12 atoms, 16 k-points): 63 s on 4 vCPUs (Intel Xeon).", "Our DFT code, r²SCAN DFPT permittivity and Born charges with their ground state (12 atoms, 4×4×4 k-mesh, 4×4×4 k-mesh for the field's response in a reduced basis): 84 s on 16 vCPUs (AMD EPYC).", "Together these used 3.6 vCPU-hours."]}}